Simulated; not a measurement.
{"material": "CuZn(110) on BaF₂(111) (fluorite structure)", "family": "metal films on oxides and halides", "design": {"metal": "CuZn(110)", "substrate": "BaF2(111)"}, "interface": "CuZn(110) on BaF₂(111) (fluorite structure)", "metal_structure": "caesium chloride", "model": "A clean film on a clean face, at 0 K. It is strained to a common cell with at least six of its atoms to a layer, and never to a smaller one or a multiple of that, even where the two lattices match, so it usually meets the face at many different sites. The work of adhesion is the work to part them, or twice the metal's surface energy if that is less. The contact angle follows from it by the Young–Dupré equation.", "method": "r²SCAN+rVV10 with PAW at 450 eV, in the DFT code. The learned potential PET-MAD searched for the face's reconstruction and the film's placing, and DFT relaxed the lowest that it found, with the ceramic's lower half held and the film's outer layers rigid. There is no dipole correction. Each material's crystal and surface energy, and an insulator's band edges, were calculated once beforehand, and aren't among this design's timed runs.", "check_against_measurements": {"summary": "The work of adhesion was compared with published wetting, mostly read at second hand (Harding 1970, Ogino 1973, Li 1992, Gladkikh 2015, and others). Nearly all is of liquid drops, whose works were divided by 0.78, the median ratio of the liquids' measured tensions to the calculated surface energies. On 46 pairs, changes were 0.73 J/m² off, against 0.84 for predicting none, but changes of substrate alone were no better than predicting none, and Fe, Co and Ni on silica came out about 1 J/m² too low. So the least change is supported only for a change of metal. A single contact angle, fitted to all pairs, does better, at 0.60. Pairs that reacted in the laboratory were left out, though some are allowed here, such as Ti on MgO. The angle was not scored, and the height and the barrier are unchecked. Three pairs that were found later, on Y₂O₃ and BaTiO₃, were missed by 0.4 to 0.6 J/m², and leave those figures nearly as they are. Only 16 of the listed crystals were compared, so the rest are unchecked, as are films of Sb, Bi and compounds.", "properties": {"work of adhesion": {"bar": "missed, with an error in a change of 0.73 J/m² where at most 0.45 was allowed, and 73% of signs right where 80% were needed", "least_change_taken_as_resolved": "0.8 J/m²"}}, "failed": {"a work of adhesion's change between two substrates": "an error in a change of 0.68 J/m², against a bar of 0.45 and 0.60 for predicting no change"}}, "warnings": ["The film is perfectly ordered, and none of its elements is let gather at a face. Its contact angle is only formal."], "work_of_adhesion_J_per_m2": 0.41, "work_to_part_J_per_m2": 0.41, "work_to_part_before_sides_relax_J_per_m2": 0.53, "work_to_part_by_PET_MAD_J_per_m2": 0.28, "given_back_as_sides_relax_J_per_m2": {"film": 0.06, "ceramic": 0.05}, "contact_angle_degrees": 138, "metal_surface_energy_J_per_m2": 1.61, "ceramic_surface_energy_mean_of_both_faces_J_per_m2": 0.43, "first_layer_above_highest_ceramic_atom_angstrom": 2.37, "first_layer_to_nearest_ceramic_atom": {"Cu–F": {"least_angstrom": 2.28, "mean_angstrom": 3.19, "film_atoms": 11, "film_atoms_near_the_least": 1, "near_means_within_angstrom": 0.35}, "Cu–Ba": {"least_angstrom": 3.65, "mean_angstrom": 3.89, "film_atoms": 11, "film_atoms_near_the_least": 7, "near_means_within_angstrom": 0.35}, "Zn–F": {"least_angstrom": 2.12, "mean_angstrom": 2.95, "film_atoms": 11, "film_atoms_near_the_least": 4, "near_means_within_angstrom": 0.35}, "Zn–Ba": {"least_angstrom": 3.59, "mean_angstrom": 3.76, "film_atoms": 11, "film_atoms_near_the_least": 9, "near_means_within_angstrom": 0.35}}, "in_the_top_angstrom_of_a_cell_of_the_bare_face": "1 F and 1 Ba", "area_angstrom2": 131.5, "film_principal_strains": [0.0331, -0.0312], "angle_as_laid_between_film_shortest_in_plane_bond_and_face_shortest_repeat_degrees": 7.6, "k_mesh": [3, 2, 1], "electron_barrier_with_HSE06_edges_eV": 3.52, "ceramic_HSE06_gap_on_its_mesh_eV": 8.87, "barrier_range_over_the_middle_atoms_eV": 0.13, "barrier_definition": "The bulk's HSE06 conduction edge, lined up on the electrostatic potential at the slab's middle atoms, less the slab's r²SCAN+rVV10 Fermi level. The range is the span of those atoms' line-ups. That span is between single sites of a thin, relaxed slab, and isn't the mean's error. In 173 test designs the innermost atoms alone moved the mean by at most about 0.25 eV.", "bulk_HSE06_and_r2SCAN_edges_seconds_on_16_CPUs": 5, "crystals": ["CuZn is indexed in Pm-3m, with a = 2.906 Å, as DFT relaxed it. It started from the Crystallography Open Database's entry 9008814, which PET-MAD relaxed first."], "structure_relaxed_by_PET_MAD": {"cell_angstrom": [[8.714, 0.0, 0.0], [0.0, 15.093, 0.0], [0.0, 0.0, 28.665]], "elements": ["F", "F", "F", "F", "F", "F", "F", "F", "Ba", "Ba", "Ba", "Ba", "Ba", "Ba", "Ba", "Ba", "F", "F", "F", "F", "F", "F", "F", "F", "F", "F", "F", "F", "F", "F", "F", "F", "Ba", "Ba", "Ba", "Ba", "Ba", "Ba", "Ba", "Ba", "F", "F", "F", "F", "F", "F", "F", "F", "F", "F", "F", "F", "F", "F", "F", "F", "Ba", "Ba", "Ba", "Ba", "Ba", "Ba", "Ba", "Ba", "F", "F", "F", "F", "F", "F", "F", "F", "Zn", "Zn", "Zn", "Zn", "Zn", "Zn", "Zn", "Zn", "Zn", "Zn", "Zn", "Cu", "Cu", "Cu", "Cu", "Cu", "Cu", "Cu", "Cu", "Cu", "Cu", "Cu", "Zn", "Zn", "Zn", "Zn", "Zn", "Zn", "Zn", "Zn", "Zn", "Zn", "Zn", "Cu", "Cu", "Cu", "Cu", "Cu", "Cu", "Cu", "Cu", "Cu", "Cu", "Cu", "Zn", "Zn", "Zn", "Zn", "Zn", "Zn", "Zn", "Zn", "Zn", "Zn", "Zn", "Cu", "Cu", "Cu", "Cu", "Cu", "Cu", "Cu", "Cu", "Cu", "Cu", "Cu", "Zn", "Zn", "Zn", "Zn", "Zn", "Zn", "Zn", "Zn", "Zn", "Zn", "Zn", "Cu", "Cu", "Cu", "Cu", "Cu", "Cu", "Cu", "Cu", "Cu", "Cu", "Cu"], "positions_angstrom": [[4.362, 10.062, 5.5], [6.541, 13.835, 5.5], [4.362, 2.515, 5.5], [6.541, 6.288, 5.5], [0.006, 10.062, 5.5], [2.184, 13.835, 5.5], [0.006, 2.515, 5.5], [2.184, 6.288, 5.5], [2.18, 8.804, 6.322], [4.359, 12.577, 6.322], [2.18, 1.257, 6.322], [4.359, 5.03, 6.322], [6.537, 8.804, 6.322], [0.002, 12.577, 6.322], [6.537, 1.257, 6.322], [0.002, 5.03, 6.322], [0.006, 7.547, 7.232], [2.184, 11.32, 7.232], [0.006, 0.0, 7.232], [2.184, 3.774, 7.232], [4.363, 7.547, 7.232], [6.541, 11.32, 7.232], [4.363, 0.0, 7.232], [6.541, 3.774, 7.232], [2.18, 8.805, 8.972], [4.358, 12.578, 8.972], [2.18, 1.259, 8.972], [4.358, 5.032, 8.972], [6.537, 8.805, 8.972], [0.002, 12.578, 8.972], [6.537, 1.259, 8.972], [0.002, 5.032, 8.972], [0.0, 7.546, 9.886], [2.178, 11.319, 9.886], [0.0, 0.0, 9.886], [2.178, 3.773, 9.886], [4.357, 7.546, 9.886], [6.535, 11.319, 9.886], [4.357, 0.0, 9.886], [6.535, 3.773, 9.886], [4.354, 10.059, 10.82], [6.523, 13.836, 10.846], [4.368, 2.512, 10.853], [6.553, 6.27, 10.837], [-0.001, 10.064, 10.832], [2.167, 13.855, 10.846], [0.004, 2.514, 10.838], [2.2, 6.29, 10.818], [0.026, 7.511, 12.584], [2.192, 11.355, 12.579], [-0.055, 15.128, 12.611], [2.162, 3.76, 12.591], [4.466, 7.548, 12.575], [6.493, 11.296, 12.588], [4.307, 15.082, 12.642], [6.592, 3.751, 12.618], [4.353, 10.023, 13.453], [6.468, 13.777, 13.464], [4.348, 2.538, 13.486], [6.609, 6.272, 13.487], [0.023, 10.055, 13.467], [2.088, 13.838, 13.484], [0.002, 2.52, 13.477], [2.283, 6.318, 13.442], [2.193, 8.811, 14.186], [4.187, 12.472, 14.504], [2.152, 1.38, 14.506], [4.434, 5.026, 14.186], [6.576, 8.753, 14.448], [-0.074, 12.584, 14.22], [6.538, 1.193, 14.442], [0.235, 5.045, 14.584], [5.881, 3.737, 16.915], [1.925, 2.227, 16.648], [6.668, 0.966, 16.526], [5.013, 6.435, 16.871], [1.004, 4.971, 16.597], [4.263, 9.097, 16.982], [0.334, 7.887, 16.916], [3.574, 12.031, 16.581], [8.265, 10.549, 16.984], [2.726, 14.672, 16.971], [7.488, 13.249, 16.913], [8.257, 2.896, 17.078], [4.327, 1.655, 17.102], [0.29, 0.251, 17.047], [7.388, 5.818, 17.05], [3.41, 4.335, 16.953], [6.656, 8.486, 16.656], [2.628, 6.979, 17.028], [5.881, 11.214, 17.021], [1.961, 10.012, 16.914], [5.145, 14.064, 17.034], [1.193, 12.592, 16.991], [7.822, 4.359, 19.047], [3.906, 3.048, 19.075], [8.651, 1.612, 19.114], [7.05, 7.202, 19.008], [3.079, 5.702, 19.073], [6.261, 9.781, 18.976], [2.299, 8.509, 18.982], [5.501, 12.617, 19.044], [1.505, 11.215, 19.06], [4.643, 0.228, 19.1], [0.738, 13.97, 19.054], [6.266, 2.233, 18.93], [2.307, 1.019, 18.971], [7.053, 14.721, 18.952], [5.469, 5.102, 19.031], [1.485, 3.675, 18.889], [4.637, 7.754, 19.084], [0.694, 6.364, 18.916], [3.904, 10.607, 18.963], [8.655, 9.178, 19.095], [3.117, 13.213, 18.998], [7.855, 11.914, 19.058], [5.907, 3.693, 21.11], [1.947, 2.321, 21.11], [6.7, 0.949, 21.11], [5.115, 6.437, 21.11], [1.154, 5.065, 21.11], [4.323, 9.181, 21.11], [0.362, 7.809, 21.11], [3.531, 11.925, 21.11], [8.284, 10.553, 21.11], [2.739, 14.669, 21.11], [7.492, 13.297, 21.11], [8.284, 3.007, 21.11], [4.323, 1.635, 21.11], [0.362, 0.263, 21.11], [7.492, 5.751, 21.11], [3.531, 4.379, 21.11], [6.7, 8.495, 21.11], [2.739, 7.123, 21.11], [5.907, 11.239, 21.11], [1.947, 9.867, 21.11], [5.115, 13.983, 21.11], [1.154, 12.611, 21.11], [7.888, 4.379, 23.165], [3.927, 3.007, 23.165], [8.68, 1.635, 23.165], [7.096, 7.123, 23.165], [3.135, 5.751, 23.165], [6.303, 9.867, 23.165], [2.343, 8.495, 23.165], [5.511, 12.611, 23.165], [1.55, 11.239, 23.165], [4.719, 0.263, 23.165], [0.758, 13.983, 23.165], [6.304, 2.321, 23.165], [2.343, 0.949, 23.165], [7.096, 14.669, 23.165], [5.511, 5.065, 23.165], [1.55, 3.693, 23.165], [4.719, 7.809, 23.165], [0.758, 6.437, 23.165], [3.927, 10.553, 23.165], [8.68, 9.181, 23.165], [3.135, 13.297, 23.165], [7.888, 11.925, 23.165]]}, "structure_relaxed_by_DFT": {"cell_angstrom": [[8.714, 0.0, 0.0], [0.0, 15.093, 0.0], [0.0, 0.0, 28.665]], "elements": ["F", "F", "F", "F", "F", "F", "F", "F", "Ba", "Ba", "Ba", "Ba", "Ba", "Ba", "Ba", "Ba", "F", "F", "F", "F", "F", "F", "F", "F", "F", "F", "F", "F", "F", "F", "F", "F", "Ba", "Ba", "Ba", "Ba", "Ba", "Ba", "Ba", "Ba", "F", "F", "F", "F", "F", "F", "F", "F", "F", "F", "F", "F", "F", "F", "F", "F", "Ba", "Ba", "Ba", "Ba", "Ba", "Ba", "Ba", "Ba", "F", "F", "F", "F", "F", "F", "F", "F", "Zn", "Zn", "Zn", "Zn", "Zn", "Zn", "Zn", "Zn", "Zn", "Zn", "Zn", "Cu", "Cu", "Cu", "Cu", "Cu", "Cu", "Cu", "Cu", "Cu", "Cu", "Cu", "Zn", "Zn", "Zn", "Zn", "Zn", "Zn", "Zn", "Zn", "Zn", "Zn", "Zn", "Cu", "Cu", "Cu", "Cu", "Cu", "Cu", "Cu", "Cu", "Cu", "Cu", "Cu", "Zn", "Zn", "Zn", "Zn", "Zn", "Zn", "Zn", "Zn", "Zn", "Zn", "Zn", "Cu", "Cu", "Cu", "Cu", "Cu", "Cu", "Cu", "Cu", "Cu", "Cu", "Cu", "Zn", "Zn", "Zn", "Zn", "Zn", "Zn", "Zn", "Zn", "Zn", "Zn", "Zn", "Cu", "Cu", "Cu", "Cu", "Cu", "Cu", "Cu", "Cu", "Cu", "Cu", "Cu"], "positions_angstrom": [[4.362, 10.062, 5.5], [6.541, 13.835, 5.5], [4.362, 2.515, 5.5], [6.541, 6.288, 5.5], [0.006, 10.062, 5.5], [2.184, 13.835, 5.5], [0.006, 2.515, 5.5], [2.184, 6.288, 5.5], [2.18, 8.804, 6.322], [4.359, 12.577, 6.322], [2.18, 1.257, 6.322], [4.359, 5.03, 6.322], [6.537, 8.804, 6.322], [0.002, 12.577, 6.322], [6.537, 1.257, 6.322], [0.002, 5.03, 6.322], [0.006, 7.547, 7.232], [2.184, 11.32, 7.232], [0.006, 0.0, 7.232], [2.184, 3.774, 7.232], [4.363, 7.547, 7.232], [6.541, 11.32, 7.232], [4.363, 0.0, 7.232], [6.541, 3.774, 7.232], [2.18, 8.805, 8.972], [4.358, 12.578, 8.972], [2.18, 1.259, 8.972], [4.358, 5.032, 8.972], [6.537, 8.805, 8.972], [0.002, 12.578, 8.972], [6.537, 1.259, 8.972], [0.002, 5.032, 8.972], [0.0, 7.546, 9.886], [2.178, 11.319, 9.886], [0.0, 0.0, 9.886], [2.178, 3.773, 9.886], [4.357, 7.546, 9.886], [6.535, 11.319, 9.886], [4.357, 0.0, 9.886], [6.535, 3.773, 9.886], [4.355, 10.055, 10.794], [6.524, 13.83, 10.821], [4.366, 2.509, 10.829], [6.552, 6.267, 10.814], [-0.003, 10.061, 10.805], [2.167, 13.854, 10.815], [0.004, 2.512, 10.811], [2.197, 6.289, 10.789], [0.014, 7.496, 12.545], [2.212, 11.35, 12.535], [-0.062, 15.127, 12.572], [2.158, 3.75, 12.549], [4.476, 7.545, 12.539], [6.482, 11.29, 12.551], [4.328, 15.066, 12.587], [6.6, 3.74, 12.587], [4.359, 10.012, 13.443], [6.478, 13.769, 13.453], [4.345, 2.52, 13.476], [6.608, 6.261, 13.481], [0.025, 10.049, 13.444], [2.099, 13.842, 13.461], [0.009, 2.512, 13.469], [2.283, 6.31, 13.419], [2.191, 8.8, 14.069], [4.182, 12.459, 14.489], [2.155, 1.335, 14.38], [4.423, 5.013, 14.078], [6.581, 8.746, 14.413], [-0.051, 12.569, 14.073], [6.538, 1.18, 14.419], [0.238, 5.035, 14.536], [5.868, 3.731, 16.906], [1.914, 2.229, 16.658], [6.658, 0.981, 16.523], [5.019, 6.428, 16.877], [1.005, 4.972, 16.582], [4.253, 9.087, 16.971], [0.334, 7.886, 16.916], [3.573, 12.038, 16.579], [8.268, 10.561, 16.967], [2.719, 14.688, 16.952], [7.481, 13.247, 16.915], [8.25, 2.904, 17.067], [4.306, 1.648, 17.102], [0.285, 0.258, 17.051], [7.392, 5.789, 17.06], [3.406, 4.332, 16.972], [6.654, 8.5, 16.678], [2.631, 6.981, 17.024], [5.88, 11.219, 17.035], [1.957, 10.005, 16.947], [5.137, 14.074, 17.048], [1.19, 12.606, 17.018], [7.822, 4.347, 19.04], [3.91, 3.049, 19.066], [8.653, 1.622, 19.102], [7.055, 7.204, 18.989], [3.084, 5.708, 19.063], [6.259, 9.783, 18.97], [2.298, 8.503, 18.98], [5.505, 12.627, 19.04], [1.506, 11.219, 19.061], [4.64, 0.232, 19.096], [0.737, 13.979, 19.05], [6.265, 2.229, 18.916], [2.306, 1.02, 18.973], [7.052, 14.727, 18.932], [5.478, 5.105, 19.026], [1.492, 3.686, 18.885], [4.64, 7.756, 19.074], [0.696, 6.359, 18.902], [3.904, 10.614, 18.933], [8.656, 9.188, 19.081], [3.116, 13.212, 18.967], [7.853, 11.912, 19.051], [5.906, 3.695, 21.098], [1.945, 2.323, 21.098], [6.698, 0.951, 21.098], [5.114, 6.439, 21.098], [1.153, 5.067, 21.098], [4.322, 9.183, 21.098], [0.361, 7.811, 21.098], [3.53, 11.927, 21.098], [8.282, 10.555, 21.098], [2.737, 14.671, 21.098], [7.49, 13.299, 21.098], [8.282, 3.009, 21.098], [4.322, 1.637, 21.098], [0.361, 0.265, 21.098], [7.49, 5.753, 21.098], [3.53, 4.381, 21.098], [6.698, 8.497, 21.098], [2.737, 7.125, 21.098], [5.906, 11.241, 21.098], [1.945, 9.869, 21.098], [5.114, 13.985, 21.098], [1.153, 12.613, 21.098], [7.886, 4.381, 23.153], [3.926, 3.009, 23.153], [8.678, 1.637, 23.153], [7.094, 7.125, 23.153], [3.133, 5.753, 23.153], [6.302, 9.869, 23.153], [2.341, 8.497, 23.153], [5.51, 12.613, 23.153], [1.549, 11.241, 23.153], [4.718, 0.265, 23.153], [0.757, 13.985, 23.153], [6.302, 2.323, 23.153], [2.341, 0.951, 23.153], [7.094, 14.671, 23.153], [5.51, 5.067, 23.153], [1.549, 3.695, 23.153], [4.718, 7.811, 23.153], [0.757, 6.439, 23.153], [3.926, 10.555, 23.153], [8.678, 9.183, 23.153], [3.134, 13.299, 23.153], [7.886, 11.927, 23.153]]}, "notes_on_the_results": {"warnings": ["The ceramic's top, from which the height is taken, is at its highest F, and 0.29 Å above the bare face's. Of the atoms in its outer 1 Å, 5 of 8 F have risen by 0.15 to 0.30 Å and 3 of 8 F have sunk by 0.16 to 0.17 Å. The rest have kept their heights within 0.1 Å."]}, "run_times": ["search of a film's placings with PET-MAD (160 atoms): 93 s on 16 vCPUs (AMD EPYC).", "r²SCAN+rVV10 relaxation of a slab, 5 runs (72 to 160 atoms): 48 to 561 s each on 16 vCPUs (AMD EPYC).", "r²SCAN+rVV10 levels of a slab (160 atoms): 262 s on 16 vCPUs (Intel Xeon)."]}